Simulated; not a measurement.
{"formula": "Y3Al5O12", "space_group": "Ia-3d", "property": "a dopant's or impurity's charge states, levels and formation energy", "of": {"defect": "Mo on Al's site", "site": ["Al", "16a", 0, 0, 0]}, "series": ["Guests on Al's site in Y3Al5O12 (Ia-3d)", "Mo on Al's site in different crystals"], "results": {"r²SCAN": {"method": {"name": "r²SCAN supercell at one k-point, searched from several starting structures in PBEsol, corrected for its size, and set against HSE06's band edges, with the energies of the states that are stable or nearly so from a larger supercell of 160 atoms", "program": "VASP 6.6.1 for the supercells and the alignment of the band edges, and our DFT code for the host's permittivities, gap in HSE06 and competing phases, with our own scripts for the search, the relaxations and the size correction", "known_error": "As it's run here, against 33 measured levels of 4d and 5d metals on a site (21 in Si or Ge), this method was 0.18 eV off on average, or 14% of the gap (35% at worst), and mostly too high, where guessing mid-gap is 26% off. Any that it didn't find in the gap (5) count as at its edge. That passed our mark. The tests of the method as it's run here weren't blind: the calculation, and our rules for which values count, were refined after results on those cases had been seen, though nothing was fitted to them. Formation energies were checked only for 8 interstitial 3d metals in Si, and were 0.43 eV (16%) from measured ones on average, and mostly too low.", "formation_energies": "They are VASP's, all lowered by 0.13 eV, which is our DFT code's difference from it on single points at a charge of +1, each with its own elements. That is because VASP's PAW files here are lighter."}, "values": {"host_band_gap_in_HSE06_eV": 6.25, "stable_charges": [3, 2, 1, 0], "further_charges_may_be_stable": true, "transition_levels": [{"charges": "+3/+2", "above_valence_band_eV": 1.81, "below_conduction_band_eV": 4.44}, {"charges": "+2/+1", "above_valence_band_eV": 2.68, "below_conduction_band_eV": 3.57}, {"charges": "+1/0", "above_valence_band_eV": 3.63, "below_conduction_band_eV": 2.62}], "formation_energy_with_fermi_level_at_valence_band_top_eV": {"+3": -7.05, "+2": -5.24, "+1": -2.56, "0": 1.07}, "formation_energy_with_fermi_level_in_mid_gap_eV": 0.56, "growth_for_these_energies": {"favours_the_defect": "most", "chemical_potentials_from_elements_at_0_K_eV": {"Mo": -0.06, "Al": -3.56}, "in_equilibrium_with": ["solid MoO₂ from the Materials Project", "solid Y₄Mo₄O₁₁ from the Materials Project", "solid Al₂O₃ from the Materials Project"]}, "unpaired_electrons": {"+3": 0, "+2": 1, "+1": 2, "0": 3}, "capture_of_a_carrier": {"charge_before": 2, "captures": "electron", "zero_phonon_line_eV": 3.57, "relaxation_energy_eV": 0.98, "mean_phonon_energy_meV": 86, "huang_rhys_factor": 11.4, "classical_barrier_to_nonradiative_capture_eV": 1.7, "emission_peak_if_radiative_eV": 2.59, "emission_width_at_300_K_eV": 0.71}}, "bader_charges": {"method": "Bader's partition of r²SCAN's density in our DFT code, on VASP's structures and spins, in units of e. They are usually much smaller than formal charges.", "by_the_cell's_charge": {"+3": {"guest": 2.96, "atom_that_it_replaces": 2.61, "nearest_neighbours": [{"element": "O", "count": 6, "mean_charge": -1.35, "in_the_perfect_crystal": -1.64}]}, "+2": {"guest": 2.67, "atom_that_it_replaces": 2.61, "nearest_neighbours": [{"element": "O", "count": 6, "mean_charge": -1.42, "in_the_perfect_crystal": -1.64}]}, "+1": {"guest": 2.33, "atom_that_it_replaces": 2.61, "nearest_neighbours": [{"element": "O", "count": 6, "mean_charge": -1.48, "in_the_perfect_crystal": -1.64}]}, "0": {"guest": 1.9, "atom_that_it_replaces": 2.61, "nearest_neighbours": [{"element": "O", "count": 6, "mean_charge": -1.52, "in_the_perfect_crystal": -1.64}]}, "−1": {"guest": 1.66, "atom_that_it_replaces": 2.61, "nearest_neighbours": [{"element": "O", "count": 6, "mean_charge": -1.54, "in_the_perfect_crystal": -1.64}]}}}, "second_code": {"method": "Our DFT code repeated the stable states in r²SCAN as single points on VASP's structures and spins, with its own PAW files and its own energies of the elements. It then searched each for a lower electronic state, with the spin free and the atoms held. The structures, the band edges, any change in a larger supercell and any hydrogen-like estimate are taken from the first calculation, so those aren't checked.", "levels_above_valence_band": {"(+3/+2)": {"VASP_eV": 1.81, "dft_eV": 1.81, "difference_as_percent_of_the_gap": 0.1}, "(+2/+1)": {"VASP_eV": 2.68, "dft_eV": 2.68, "difference_as_percent_of_the_gap": -0.1}, "(+1/0)": {"VASP_eV": 3.63, "dft_eV": 3.62, "difference_as_percent_of_the_gap": -0.1}}, "formation_energy_from_the_elements_in_mid_gap": {"VASP_eV": 4.2, "dft_eV": 4.07, "difference_as_percent": -3.2}, "search_by_charge": {"+3": "It found no state more than 0.05 eV lower.", "+2": "It found no state more than 0.05 eV lower.", "+1": "It found no state more than 0.05 eV lower.", "0": "It found no state more than 0.05 eV lower.", "−1": "It found no state more than 0.05 eV lower."}}, "g0w0": {"method": "Our DFT code ran G₀W₀ from r²SCAN, without spin–orbit coupling, on the host's own cell, with a k-mesh of 2×2×2, and on the defect's closed shells, with the supercell's 80 sites and one k-point. A closed shell's quasiparticle gives the level with the atoms held, and our own code corrects that for the cell's size, taking its charge as a point. VASP's energy of the relaxation that follows is added where an electron leaves, and subtracted where one arrives. A level that takes several electrons at once is the mean of its steps. These levels weren't converged in the cell's size or checked against measurements, and a d or f level can depend strongly on the functional from which G₀W₀ starts.", "host's_gap_eV": 7.38, "levels": {"(+3/+2)": {"r²SCAN's_level_as_percent_of_HSE06's_gap": 29, "G₀W₀'s_level_above_its_valence_band_eV": 1.99, "as_percent_of_its_gap": 27, "steps": [{"from_charge": 3, "to_charge": 2, "G₀W₀'s_level_with_the_atoms_held_eV": 2.89, "r²SCAN's_relaxation_energy_eV": 0.9}]}}}}, "HSE06": {"method": {"name": "HSE06 supercell at one k-point, with the atoms relaxed from where r²SCAN left them after a search in PBEsol, and corrected for its size, with r²SCAN's changes of energy in a larger supercell of 160 atoms", "program": "Our DFT code, after the semilocal runs in VASP 6.6.1, with our own scripts for the search, the relaxations and the size correction", "known_error": "As it's run here, against 33 measured levels of 4d and 5d metals on a site (21 in Si or Ge), this method was 0.12 eV off on average, or 10% of the gap (32% at worst), and mostly too high, where guessing mid-gap is 26% off. Any that it didn't find in the gap (6) count as at its edge. That passed our mark. The tests of the method as it's run here weren't blind: the calculation, and our rules for which values count, were refined after results on those cases had been seen, though nothing was fitted to them."}, "values": {"host_band_gap_eV": 6.28, "stable_charges": null, "transition_levels": [{"charges": "+3/+2", "above_valence_band_eV": 1.51, "below_conduction_band_eV": 4.77}, {"charges": "+2/+1", "above_valence_band_eV": 2.47, "below_conduction_band_eV": 3.82}, {"charges": "+1/0", "above_valence_band_eV": 3.51, "below_conduction_band_eV": 2.77}, {"charges": "0/-1", "above_valence_band_eV": null, "below_conduction_band_eV": null}], "capture_of_a_carrier": {"charge_before": 0, "captures": "hole", "zero_phonon_line_eV": 3.51, "relaxation_energy_eV": 1.07, "mean_phonon_energy_meV": 80, "huang_rhys_factor": 13.4, "classical_barrier_to_nonradiative_capture_eV": 1.4, "emission_peak_if_radiative_eV": 2.44, "emission_width_at_300_K_eV": 0.72}}}, "DD-RSH-CAM": {"method": {"name": "DD-RSH-CAM supercell at one k-point, with the atoms relaxed from where r²SCAN left them after a search in PBEsol, and corrected for its size, with r²SCAN's changes of energy in a larger supercell of 160 atoms", "program": "Our DFT code, after the semilocal runs in VASP 6.6.1, with our own scripts for the search, the relaxations and the size correction", "known_error": "As it's run here, against 31 measured levels of 4d and 5d metals on a site (21 in Si or Ge), this method was 0.17 eV off on average, or 13% of the gap (32% at worst), and mostly too high, where guessing mid-gap is 25% off. Any that it didn't find in the gap (6) count as at its edge. That passed our mark. It gave no value for 2 more. The tests of the method as it's run here weren't blind: the calculation, and our rules for which values count, were refined after results on those cases had been seen, though nothing was fitted to them."}, "values": {"host_band_gap_eV": 8.08, "stable_charges": null, "transition_levels": [{"charges": "+3/+2", "above_valence_band_eV": 2.27, "below_conduction_band_eV": 5.81}, {"charges": "+2/+1", "above_valence_band_eV": 3.29, "below_conduction_band_eV": 4.79}, {"charges": "+1/0", "above_valence_band_eV": 4.45, "below_conduction_band_eV": 3.63}, {"charges": "0/-1", "above_valence_band_eV": null, "below_conduction_band_eV": null}, {"charges": "-1/-2", "above_valence_band_eV": null, "below_conduction_band_eV": null}, {"charges": "-2/-3", "above_valence_band_eV": null, "below_conduction_band_eV": null}], "capture_of_a_carrier": {"charge_before": 0, "captures": "hole", "zero_phonon_line_eV": 4.45, "relaxation_energy_eV": 1.19, "mean_phonon_energy_meV": 82, "huang_rhys_factor": 14.5, "classical_barrier_to_nonradiative_capture_eV": 2.24, "emission_peak_if_radiative_eV": 3.26, "emission_width_at_300_K_eV": 0.77}}}}, "agreement": "This defect has no settled list of stable charges in HSE06 or DD-RSH-CAM, so the functionals aren't compared on those, or on whether it has donor or acceptor levels. Of the levels that can be compared, (+3/+2) differs most: r²SCAN, HSE06 and DD-RSH-CAM put it 29%, 24% and 28% of the way up their gaps, and differ by 5% of the gap. Levels that aren't settled in HSE06 and DD-RSH-CAM are left out of this comparison, and may differ more. These results aren't independent: the hybrids start from r²SCAN's structures and spins, or from each other's, and try no other charge, and r²SCAN takes HSE06's band edges.", "formation_energy_from_the_elements_in_mid_gap": {"about": "The guest comes from its element at 0 K, and any atom that it replaces returns to its own, so no compound limits their chemical potentials. The Fermi level is in the middle of HSE06's gap, and each method has its own lowest charge there. The elements have r²SCAN's structures and magnetic orders in each method, but for weak moments and moves worth under 0.05 eV, and any change that r²SCAN found in a larger supercell is added in each. Unless it's noted otherwise, the r²SCAN and rev-vdW-DF2 values are VASP's, shifted by our DFT code's difference from it on single points in r²SCAN. The HSE06 value comes from the same code and supercells as its levels, with no dispersion forces. The rev-vdW-DF2 value comes from single points in VASP on r²SCAN's structures and spins, at each charge within 0.5 eV of the lowest in r²SCAN. HSE06's and rev-vdW-DF2's formation energies haven't been checked against measurements.", "r²SCAN": {"program": "VASP, shifted towards our DFT code", "charge": 1, "energy_eV": 4.07}, "HSE06": {"no_value": "It isn't settled in this method."}, "rev-vdW-DF2": {"program": "VASP, shifted towards our DFT code", "charge": 1, "energy_eV": 4.38}, "agreement": {"on_the_sign": "they agree", "spread_eV": 0.31, "spread_as_percent_of_the_mean_size": 7}}, "explaining_quantities": {"about": "These are for the first supercell, and the charges that came out stable, except those whose energy is only an estimate. Each functional relaxes from the last one's structure, and stops once it's predicted to gain under 8 meV more (16 in r²SCAN, after its first step), so distances may be a few hundredths of an Å off its own minimum, or still the last one's. One k-point can split bonds that should be equal, by as much as 6% for a soft centre in a narrow gap, and so a splitting of that size doesn't show a real distortion. A guest's move off its site may be false too. Orbitals are Kohn–Sham ones at the supercell's one k-point, which misses the band edges, and count from that functional's own valence-band top with no correction for the cell's charge, so they aren't transition levels. The nearest atoms needn't all be bonded.", "host_band_edges_on_r²SCAN's_structure_with_the_mean_potentials_aligned": {"r²SCAN": {"valence_band_top_eV": 0.0, "conduction_band_bottom_eV": 5.12}, "HSE06": {"valence_band_top_eV": -0.83, "conduction_band_bottom_eV": 5.42}}, "host_static_permittivity_in_r²SCAN_principal_values": [11.2, 11.2, 11.2], "r²SCAN": {"moments_and_shares": "within VASP's atomic spheres", "nearest_atoms_of_the_replaced_atom_Å": {"O": [1.92, 1.92, 1.92, 1.92, 1.92, 1.92]}, "by_charge": {"+3": {"nearest_atoms_Å": {"O": [1.91, 1.91, 1.91, 1.91, 1.91, 1.91]}, "guest_off_its_site_Å": 0.0, "largest_move_of_a_host_atom_Å": 0.15, "the_cell's_moment_μB": 0, "highest_filled_orbital": {"eV": -0.19, "percent_on_the_guest": 0}, "lowest_empty_orbital": {"eV": 1.85, "percent_on_the_guest": 73}}, "+2": {"nearest_atoms_Å": {"O": [1.95, 1.95, 1.97, 1.97, 1.97, 1.97]}, "guest_off_its_site_Å": 0.0, "largest_move_of_a_host_atom_Å": 0.11, "the_cell's_moment_μB": 1, "moment_on_the_guest_μB": 0.85, "highest_filled_orbital": {"eV": 1.78, "percent_on_the_guest": 72}, "lowest_empty_orbital": {"eV": 2.43, "percent_on_the_guest": 74}}, "+1": {"nearest_atoms_Å": {"O": [2.0, 2.0, 2.01, 2.01, 2.06, 2.06]}, "guest_off_its_site_Å": 0.0, "largest_move_of_a_host_atom_Å": 0.14, "the_cell's_moment_μB": 2, "moment_on_the_guest_μB": 1.69, "highest_filled_orbital": {"eV": 2.28, "percent_on_the_guest": 74}, "lowest_empty_orbital": {"eV": 2.95, "percent_on_the_guest": 78}}, "0": {"nearest_atoms_Å": {"O": [2.1, 2.1, 2.11, 2.11, 2.11, 2.11]}, "guest_off_its_site_Å": 0.0, "largest_move_of_a_host_atom_Å": 0.19, "the_cell's_moment_μB": 3, "moment_on_the_guest_μB": 2.53, "highest_filled_orbital": {"eV": 2.97, "percent_on_the_guest": 79}, "lowest_empty_orbital": {"eV": 5.36, "percent_on_the_guest": 1}}, "-1": {"is_settled": false, "nearest_atoms_Å": {"O": [2.1, 2.1, 2.1, 2.14, 2.14, 2.14]}, "guest_off_its_site_Å": 0.15, "largest_move_of_a_host_atom_Å": 0.28, "the_cell's_moment_μB": 2, "moment_on_the_guest_μB": 2.15, "highest_filled_orbital": {"eV": 4.35, "percent_on_the_guest": 34}, "lowest_empty_orbital": {"eV": 5.37, "percent_on_the_guest": 1}}}}, "HSE06": {"moments_and_shares": "Hirshfeld's and Voronoi's, in our DFT code", "nearest_atoms_of_the_replaced_atom_Å": {"O": [1.93, 1.93, 1.92, 1.93, 1.93, 1.93]}, "by_charge": {"+3": {"is_settled": false, "nearest_atoms_Å": {"O": [1.89, 1.9, 1.89, 1.9, 1.9, 1.9]}, "guest_off_its_site_Å": 0.0, "largest_move_of_a_host_atom_Å": 0.15, "the_cell's_moment_μB": 0, "highest_filled_orbital": {"eV": -0.2, "percent_on_the_guest": 0}, "lowest_empty_orbital": {"eV": 3.07, "percent_on_the_guest": 60}}, "+2": {"is_settled": false, "nearest_atoms_Å": {"O": [1.93, 1.94, 1.95, 1.95, 1.95, 1.95]}, "guest_off_its_site_Å": 0.0, "largest_move_of_a_host_atom_Å": 0.11, "the_cell's_moment_μB": 1, "moment_on_the_guest_μB": 0.78, "highest_filled_orbital": {"eV": 1.64, "percent_on_the_guest": 58}, "lowest_empty_orbital": {"eV": 3.78, "percent_on_the_guest": 62}}, "+1": {"is_settled": false, "nearest_atoms_Å": {"O": [1.99, 1.99, 1.99, 1.99, 2.05, 2.05]}, "guest_off_its_site_Å": 0.0, "largest_move_of_a_host_atom_Å": 0.13, "the_cell's_moment_μB": 2, "moment_on_the_guest_μB": 1.57, "highest_filled_orbital": {"eV": 2.25, "percent_on_the_guest": 61}, "lowest_empty_orbital": {"eV": 4.42, "percent_on_the_guest": 66}}, "0": {"is_settled": false, "nearest_atoms_Å": {"O": [2.08, 2.08, 2.08, 2.09, 2.09, 2.09]}, "guest_off_its_site_Å": 0.0, "largest_move_of_a_host_atom_Å": 0.17, "the_cell's_moment_μB": 3, "moment_on_the_guest_μB": 2.38, "highest_filled_orbital": {"eV": 3.07, "percent_on_the_guest": 67}, "lowest_empty_orbital": {"eV": 6.52, "percent_on_the_guest": 0}}, "-1": {"is_settled": false, "nearest_atoms_Å": {"O": [2.09, 2.09, 2.09, 2.13, 2.13, 2.13]}, "guest_off_its_site_Å": 0.15, "largest_move_of_a_host_atom_Å": 0.27, "the_cell's_moment_μB": 2, "moment_on_the_guest_μB": 2.05, "highest_filled_orbital": {"eV": 5.0, "percent_on_the_guest": 22}, "lowest_empty_orbital": {"eV": 6.55, "percent_on_the_guest": 1}}}}, "DD-RSH-CAM": {"moments_and_shares": "Hirshfeld's and Voronoi's, in our DFT code", "nearest_atoms_of_the_replaced_atom_Å": {"O": [1.92, 1.92, 1.92, 1.92, 1.92, 1.92]}, "by_charge": {"+3": {"is_settled": false, "nearest_atoms_Å": {"O": [1.88, 1.88, 1.88, 1.88, 1.88, 1.88]}, "guest_off_its_site_Å": 0.0, "largest_move_of_a_host_atom_Å": 0.16, "the_cell's_moment_μB": 0, "highest_filled_orbital": {"eV": -0.2, "percent_on_the_guest": 0}, "lowest_empty_orbital": {"eV": 4.84, "percent_on_the_guest": 61}}, "+2": {"is_settled": false, "nearest_atoms_Å": {"O": [1.93, 1.93, 1.94, 1.94, 1.94, 1.94]}, "guest_off_its_site_Å": 0.0, "largest_move_of_a_host_atom_Å": 0.13, "the_cell's_moment_μB": 1, "moment_on_the_guest_μB": 0.79, "highest_filled_orbital": {"eV": 1.38, "percent_on_the_guest": 55}, "lowest_empty_orbital": {"eV": 5.62, "percent_on_the_guest": 63}}, "+1": {"is_settled": false, "nearest_atoms_Å": {"O": [1.99, 1.99, 1.99, 1.99, 2.04, 2.04]}, "guest_off_its_site_Å": 0.0, "largest_move_of_a_host_atom_Å": 0.13, "the_cell's_moment_μB": 2, "moment_on_the_guest_μB": 1.61, "highest_filled_orbital": {"eV": 2.07, "percent_on_the_guest": 60}, "lowest_empty_orbital": {"eV": 6.38, "percent_on_the_guest": 67}}, "0": {"is_settled": false, "nearest_atoms_Å": {"O": [2.08, 2.08, 2.09, 2.09, 2.09, 2.09]}, "guest_off_its_site_Å": 0.0, "largest_move_of_a_host_atom_Å": 0.17, "the_cell's_moment_μB": 3, "moment_on_the_guest_μB": 2.44, "highest_filled_orbital": {"eV": 2.96, "percent_on_the_guest": 67}, "lowest_empty_orbital": {"eV": 8.34, "percent_on_the_guest": 0}}, "-1": {"is_settled": false, "nearest_atoms_Å": {"O": [2.09, 2.09, 2.09, 2.11, 2.11, 2.11]}, "guest_off_its_site_Å": 0.07, "largest_move_of_a_host_atom_Å": 0.22, "the_cell's_moment_μB": 2, "moment_on_the_guest_μB": 2.31, "highest_filled_orbital": {"eV": 5.96, "percent_on_the_guest": 7}, "lowest_empty_orbital": {"eV": 8.38, "percent_on_the_guest": 0}}, "-2": {"is_settled": false, "nearest_atoms_Å": {"O": [2.13, 2.13, 2.16, 2.19, 2.21, 2.24]}, "guest_off_its_site_Å": 0.24, "largest_move_of_a_host_atom_Å": 0.44, "the_cell's_moment_μB": 1, "moment_on_the_guest_μB": 1.34, "highest_filled_orbital": {"eV": 5.51, "percent_on_the_guest": 36}, "lowest_empty_orbital": {"eV": 8.4, "percent_on_the_guest": 0}}, "-3": {"is_settled": false, "nearest_atoms_Å": {"O": [2.16, 2.16, 2.16, 2.31, 2.31, 2.31]}, "guest_off_its_site_Å": 0.38, "largest_move_of_a_host_atom_Å": 0.46, "the_cell's_moment_μB": 0, "highest_filled_orbital": {"eV": 5.32, "percent_on_the_guest": 64}, "lowest_empty_orbital": {"eV": 8.4, "percent_on_the_guest": 0}}}}}, "structure": {"host": {"relaxed_in": "r²SCAN", "relaxed_by": "our DFT code", "cell": {"a": 12.01}, "sites": [["Y", "24c", 0.125, 0, 0.25], ["Al", "16a", 0, 0, 0], ["Al", "24d", 0.375, 0, 0.25], ["O", "96h", 0.0307, 0.0504, 0.649]], "starting_structure": "a measured one from the Crystallography Open Database"}, "defect_in_r²SCAN": {"supercell_vectors_Å": [[6.005, 6.005, -6.005], [6.005, 6.005, 6.005], [6.005, -6.005, -6.005]], "the_16_nearest_atoms_from_the_guest_by_charge_Å": {"+3": [["O", 0.38, -0.56, -1.79], ["O", -0.38, 0.56, 1.79], ["O", 1.79, -0.38, 0.57], ["O", 0.56, 1.79, -0.38], ["O", -1.79, 0.38, -0.56], ["O", -0.56, -1.79, 0.38], ["Al", 1.54, 0.03, -3.07], ["Al", 3.07, -1.54, -0.03], ["Al", -3.07, 1.54, 0.03], ["Al", -0.03, 3.07, -1.54], ["Al", -1.54, -0.03, 3.07], ["Al", 0.03, -3.07, 1.54], ["Y", 3.14, 1.55, 0.02], ["Y", -1.55, -0.02, -3.14], ["Y", 0.02, 3.14, 1.55], ["Y", 1.55, 0.02, 3.14]], "+2": [["O", -0.58, -1.82, 0.39], ["O", 0.59, 1.82, -0.39], ["O", -1.83, 0.39, -0.6], ["O", 1.83, -0.39, 0.6], ["O", 0.39, -0.6, -1.84], ["O", -0.38, 0.6, 1.84], ["Al", -3.07, 1.53, 0.02], ["Al", -1.53, -0.02, 3.07], ["Al", 1.54, 0.02, -3.07], ["Al", 3.07, -1.54, -0.03], ["Al", -0.03, 3.07, -1.54], ["Al", 0.03, -3.07, 1.54], ["Y", 0.01, 3.1, 1.53], ["Y", -3.1, -1.54, -0.02], ["Y", -1.53, -0.02, -3.11], ["Y", 3.11, 1.53, 0.02]], "+1": [["O", -1.86, 0.38, -0.64], ["O", 1.86, -0.38, 0.64], ["O", -0.65, -1.87, 0.38], ["O", 0.65, 1.87, -0.38], ["O", -0.38, 0.68, 1.91], ["O", 0.38, -0.68, -1.91], ["Al", 3.06, -1.52, -0.02], ["Al", -3.06, 1.52, 0.02], ["Y", -0.01, -3.06, -1.53], ["Al", 0.01, -3.06, 1.53], ["Y", 0.01, 3.06, 1.53], ["Al", 0.0, 3.06, -1.53], ["Y", 1.51, 0.03, 3.08], ["Al", 1.52, 0.01, -3.07], ["Al", -1.52, -0.01, 3.07], ["Y", -1.51, -0.03, -3.08]], "0": [["O", -1.94, 0.38, -0.72], ["O", 1.94, -0.38, 0.72], ["O", 0.72, 1.94, -0.38], ["O", 0.38, -0.72, -1.94], ["O", -0.72, -1.94, 0.38], ["O", -0.38, 0.72, 1.94], ["Y", 3.05, 1.51, 0.02], ["Y", -3.05, -1.51, -0.02], ["Y", -1.51, -0.02, -3.04], ["Y", 0.02, 3.05, 1.51], ["Y", -0.02, -3.05, -1.51], ["Y", 1.52, 0.01, 3.05], ["Al", 3.07, -1.52, 0.01], ["Al", -3.07, 1.52, 0.0], ["Al", 0.0, 3.07, -1.52], ["Al", 1.52, -0.01, -3.07]], "-1, not settled": [["O", 0.61, -0.64, -1.9], ["O", -1.9, 0.61, -0.64], ["O", -0.64, -1.9, 0.61], ["O", -0.32, 0.76, 1.97], ["O", 1.97, -0.31, 0.76], ["O", 0.76, 1.97, -0.31], ["Y", 0.03, -2.85, -1.39], ["Y", -2.85, -1.39, 0.03], ["Y", -1.39, 0.03, -2.85], ["Al", -1.43, 0.09, 3.15], ["Al", 3.15, -1.43, 0.09], ["Al", 0.09, 3.15, -1.43], ["Al", 1.65, 0.12, -3.04], ["Al", 0.12, -3.04, 1.65], ["Al", -3.04, 1.65, 0.12], ["Y", 1.58, 0.08, 3.08]]}}}, "notes": {"on all the methods": ["Charges from +3 to −3 were calculated, in a supercell of 80 atoms whose images lie 10.4 Å apart. There, at one mean-value k-point, away from Γ, VASP relaxed 93 defect structures with PBEsol, and then, with r²SCAN, the best at each charge that the defect held. A relaxation stops, often at its first step in the second functional, once it is predicted to gain under 4 meV more in the first or 8 meV in the second (16 after its first step), and that gain is counted. One that runs out of steps may have up to 50 meV left. The size correction (after Kumagai and Oba) uses a static permittivity of 11.2. Of the structures in PBEsol, 32 began from random distortions on the reported site, at charges of +3, +2, +1, 0, −1 and −2. Where PBEsol left other forms near the best there, the lowest few were relaxed in r²SCAN too. Last, four in PBEsol began from the best structure of a nearby charge. That stage found no clearly lower state that is counted. Each of two sites of Al had its own search through the charges. The numbers here are for the site Al1, on which the defect costs least in r²SCAN, to within 0.05 eV, at a charge of 0.", "The levels on the other site are only for information, and are from r²SCAN's energies in the first supercell, counted from HSE06's valence-band top. On Al2 it costs 1.04 eV more in mid-gap, and has (+3/+2) at 2.20 eV; (+2/+1) at 3.11 eV; (+1/0) at 4.44 eV; (0/−1) at 5.65 eV; (−1/−2) at 6.08 eV.", "Only the nearest neighbours are listed, so longer bonds may be left out.", "An element's sites are numbered in the order in which the structure lists them.", "Every value leaves out spin–orbit coupling, which in r²SCAN hardly changes the host's gap.", "The host was relaxed with its symmetry kept. On a coarser k-mesh that both codes took, VASP's gap with the supercell's PAW files differs from our DFT code's in HSE06 by +0.012 eV (+0.2%).", "DD-RSH-CAM's share of exact exchange comes from the electronic permittivity in r²SCAN, and wasn't made self-consistent. Fitted to the screening in the random-phase approximation on r²SCAN's bands, its inverse range is 1.45 Å⁻¹.", "The search can still miss a lower structure. In 91 settled defects of a random sample, twelve further random starting structures at each charge that they held lowered the least energy at some Fermi level by over 0.1 eV in 11, in r²SCAN's first supercell. The median of those falls was 0.4 eV (17% of the gap), and the largest 1.9 eV. Counting unstable charges too, 27 of 424 states fell by over 0.1 eV. This record's values include no such further random structures.", "To scale any error here, 0.1 eV is 1.6% of this crystal's gap in HSE06. The tests and other runs of ours that the methods' notes cite mostly used earlier builds of the programs."], "on r²SCAN": ["Aligned by the mean electrostatic potential, HSE06's valence-band top lies 0.83 eV below r²SCAN's, and its conduction-band bottom 0.31 eV above r²SCAN's, whose gap is 5.12 eV with the supercell's settings. Unless it is said below, a deep level stays put while those edges move, so its depth changes by that edge's shift.", "With r²SCAN, VASP also relaxed the states that are stable or nearly so in a larger supercell, of 160 atoms whose images lie 12.0 Å apart, and corrected them likewise. That changed their energies by +0.02 eV at +3, +0.02 eV at +2, −0.02 eV at +1, −0.03 eV at 0, −0.04 eV at −1 and −0.02 eV at −2. The results include those changes, while the structures and the relaxation that follows a capture are the first cell's. Any other charge takes the change of the nearest one that was repeated. Counting from the valence-band top, the first cell alone gave (+3/+2) at 1.81 eV; (+2/+1) at 2.72 eV; (+1/0) at 3.65 eV; (0/−1) at 6.10 eV. Not all of that is settled.", "At a charge of +3, it has 6 O at 1.91 Å, where Al had 6 O at 1.92 Å. At a charge of +2, with one unpaired electron and 90% of the atoms' spin on one Mo, it has 6 O at 1.96 Å, where Al had 6 O at 1.92 Å. At a charge of +1, with two unpaired electrons and 89% of the atoms' spin on one Mo, it has 6 O at 2.00 to 2.06 Å, where Al had 6 O at 1.92 Å. At a charge of 0, with three unpaired electrons and 90% of the atoms' spin on one Mo, it has 6 O at 2.11 Å, where Al had 6 O at 1.92 Å. At a charge of −1, with two unpaired electrons and 81% of the atoms' spin on one Mo, it has 6 O at 2.10 to 2.14 Å, where Al had 6 O at 1.92 Å.", "At a charge of +2 the defect can capture an electron from the conduction-band bottom, which frees 3.57 eV. The atoms then move, by 1.3 amu^½ Å in mass-weighted distance, and give 0.98 eV to phonons, so the emission peaks at 2.59 eV. Of that relaxation, 0.42 eV is the correction for the cell's size, mostly for the ions' polarisation beyond it. The motion and its forces are only those within the cell. By the forces that set off that motion, the phonons' mean energy is 86 meV, and so the Huang–Rhys factor is 11. That makes the band 0.68 eV wide at half its height in the cold, and 0.71 eV at 300 K. The two states' parabolas cross 1.7 eV up, which is the classical barrier to capture without light. Any error in HSE06's gap passes into these energies. Stiff modes rule the phonons' mean energy, so the Huang–Rhys factor is a lower bound. This isn't the light of a transition within Mo's own d or f shells, which wasn't calculated. The electron is taken from its band's edge, though by this method it first traps itself in this crystal, by perhaps 0.25 eV, which would lower the zero-phonon line by as much. In our tests of an earlier version of this method in GaN, emission peaks were 0.15 to 0.9 eV too low, or 4 to 26% of its gap.", "Where Mo has a partly filled d or f shell, its levels are less sure, since r²SCAN misplaces such a shell.", "At a charge of −1, but for the move of the conduction-band bottom to HSE06's, electrons are bound hardly more deeply than in the perfect crystal, if at all, and may lie on the host. So that charge isn't counted. Whether a charge more negative than 0 is stable isn't known, since that turns on an energy that this method can't give.", "These numbers aren't settled, and are only for information. With the Fermi level at the valence-band top, the formation energy came out at 7.17 eV at a charge of −1, 13.55 eV at −2 and 20.24 eV at −3. Counted from the valence-band top, the runs put the level (0/−1) at 6.10 eV.", "O₂ is taken as no richer than at 1000 K and 1 bar, and all else is at 0 K. With the Fermi level less than 2.62 eV above the valence-band top its energy is below zero, so it would form until it had pushed the Fermi level back.", "The size correction reaches 2.0 eV in the first supercell, so the energy at a charge of +3 is less sure. HSE06 often makes so wide a gap too narrow, by a few tenths of an eV or, in the widest, by over 2 eV, so levels may lie further from one edge or both than is given, and one just inside the true gap may be missed. The edges' error also passes into the formation energies of charged states, and of those with a shallow or localised carrier.", "The chemical potentials rest on energies at 0 K in r²SCAN, by our DFT code, of the elements, the host and any competing phases, each relaxed within its symmetry and searched for lower magnetic states in small cells. Those phases were picked from lists of known and predicted crystals by earlier calculations and learned potentials' estimates, so one may have been missed. Unmeasured cells that seem to be only the host with a little of the guest weren't counted."], "on HSE06": ["Our DFT code then relaxed the perfect cell and seven of the defect's structures in HSE06, on the same lattice. The perfect cell's atoms moved by up to 0.01 Å, which gained 0.02 eV, and the defect's structures were given the same moves beforehand. The valence-band top and the gap of 6.28 eV are HSE06's by our DFT code for the crystal's own cell, whose atoms were relaxed likewise, but on a k-mesh and with its symmetry kept. That widened the gap by 0.03 eV.", "The study in r²SCAN has these doubts. At a charge of −1, but for the move of the conduction-band bottom to HSE06's, electrons are bound hardly more deeply than in the perfect crystal, if at all, and may lie on the host. So that charge isn't counted. Whether a charge more negative than 0 is stable isn't known, since that turns on an energy that this method can't give. The hybrid started only from its structures, so a level beside a charge of −1 isn't settled here either.", "At each structure's end our DFT code searched for a lower electronic state, with the net spin free. The atoms were held in that search, so it can miss a state that is lower only once they have moved. For the states that count it found none more than 0.03 eV lower.", "With r²SCAN, VASP also relaxed the states that are stable or nearly so in a larger supercell, of 160 atoms whose images lie 12.0 Å apart, and corrected them likewise. That changed their energies by +0.02 eV at +3, +0.02 eV at +2, −0.02 eV at +1, −0.03 eV at 0, −0.04 eV at −1 and −0.02 eV at −2. HSE06 wasn't run in that cell, and its energies at those charges are given the same changes. Any other charge takes the change of the nearest one that was repeated.", "As the Fermi level rises through the gap, the defect's charge seems to go from +3 to +2, then +1, then 0, then −1. (+3/+2) lies 1.51 eV above the valence-band top and 4.77 eV below the conduction-band bottom. (+2/+1) lies 2.47 eV above the valence-band top and 3.82 eV below the conduction-band bottom. (+1/0) lies 3.51 eV above the valence-band top and 2.77 eV below the conduction-band bottom. (0/−1) isn't settled, and came out 6.19 eV above the valence-band top and 0.09 eV below the conduction-band bottom.", "Counting from the valence-band top, the study from r²SCAN's energies, in HSE06's gap of 6.25 eV on r²SCAN's structure, has (+3/+2) at 1.81 eV; (+2/+1) at 2.68 eV; (+1/0) at 3.63 eV; (0/−1) at 6.10 eV. Not all of that study's levels are settled.", "At a charge of +3, it has 6 O at 1.90 Å, where Al had 6 O at 1.93 Å. At a charge of +2, with one unpaired electron and 78% of the atoms' spin on one Mo, it has 6 O at 1.95 Å, where Al had 6 O at 1.93 Å. At a charge of +1, with two unpaired electrons and 79% of the atoms' spin on one Mo, it has 6 O at 1.99 to 2.05 Å, where Al had 6 O at 1.93 Å. At a charge of 0, with three unpaired electrons and 80% of the atoms' spin on one Mo, it has 6 O at 2.09 Å, where Al had 6 O at 1.93 Å. At a charge of −1, with two unpaired electrons and 73% of the atoms' spin on one Mo, it has 6 O at 2.09 to 2.13 Å, where Al had 6 O at 1.93 Å.", "The defect's own relaxation in HSE06 gained 0.05 eV at +3, 0.04 eV at +2, 0.03 eV at +1, 0.04 eV at 0, 0.01 eV at −1, 0.02 eV at −2 and 0.03 eV at −3.", "At a charge of 0 the defect can capture a hole from the valence-band top, which frees 3.51 eV. The atoms then move, by 1.3 amu^½ Å in mass-weighted distance, and give 1.07 eV to phonons, so the emission peaks at 2.44 eV. Of that relaxation, 0.42 eV is the correction for the cell's size, mostly for the ions' polarisation beyond it. The motion and its forces are only those within the cell. By the forces that set off that motion, the phonons' mean energy is 80 meV, and so the Huang–Rhys factor is 13. That makes the band 0.69 eV wide at half its height in the cold, and 0.72 eV at 300 K. The two states' parabolas cross 1.4 eV up, which is the classical barrier to capture without light. Any error in HSE06's gap passes into these energies. Stiff modes rule the phonons' mean energy, so the Huang–Rhys factor is a lower bound. This isn't the light of a transition within Mo's own d or f shells, which wasn't calculated. This hybrid's light, as it's calculated here, wasn't checked against measurement.", "Where Mo has a partly filled d or f shell, its levels are less sure, since its starting structures and spins come from semilocal functionals, and a hybrid too can misplace such a shell.", "HSE06 often makes so wide a gap too narrow, by a few tenths of an eV or, in the widest, by over 2 eV, so levels may lie further from one edge or both than is given, and one just inside the true gap may be missed."], "on DD-RSH-CAM": ["Our DFT code then relaxed the perfect cell and eight of the defect's structures in DD-RSH-CAM, on the same lattice. The perfect cell's atoms moved by up to 0.02 Å, which gained 0.08 eV, and the defect's structures were given the same moves beforehand. The valence-band top and the gap of 8.08 eV are DD-RSH-CAM's by our DFT code for the crystal's own cell, whose atoms were relaxed likewise, but on a k-mesh and with its symmetry kept. That widened the gap by 0.01 eV. DD-RSH-CAM's share of exact exchange falls from 100% at short range to 29% at long range, which is the inverse of the crystal's electronic permittivity, and is half way between at 0.3 Å.", "The study in r²SCAN has these doubts. At a charge of −1, but for the move of the conduction-band bottom to HSE06's, electrons are bound hardly more deeply than in the perfect crystal, if at all, and may lie on the host. So that charge isn't counted. Whether a charge more negative than 0 is stable isn't known, since that turns on an energy that this method can't give. The hybrid started only from its structures, so a level beside a charge of −1 isn't settled here either.", "At each structure's end our DFT code searched for a lower electronic state, with the net spin free. The atoms were held in that search, so it can miss a state that is lower only once they have moved. For the states that count it found none more than 0.03 eV lower.", "With r²SCAN, VASP also relaxed the states that are stable or nearly so in a larger supercell, of 160 atoms whose images lie 12.0 Å apart, and corrected them likewise. That changed their energies by +0.02 eV at +3, +0.02 eV at +2, −0.02 eV at +1, −0.03 eV at 0, −0.04 eV at −1 and −0.02 eV at −2. DD-RSH-CAM wasn't run in that cell, and its energies at those charges are given the same changes. Any other charge takes the change of the nearest one that was repeated.", "As the Fermi level rises through the gap, the defect's charge seems to go from +3 to +2, then +1, then 0, then −1, then −2, then −3. (+3/+2) lies 2.27 eV above the valence-band top and 5.81 eV below the conduction-band bottom. (+2/+1) lies 3.29 eV above the valence-band top and 4.79 eV below the conduction-band bottom. (+1/0) lies 4.45 eV above the valence-band top and 3.63 eV below the conduction-band bottom. (0/−1) isn't settled, and came out 7.54 eV above the valence-band top and 0.54 eV below the conduction-band bottom. (−1/−2) isn't settled, and came out 7.83 eV above the valence-band top and 0.25 eV below the conduction-band bottom. (−2/−3) isn't settled, and came out 8.02 eV above the valence-band top and 0.06 eV below the conduction-band bottom.", "Counting from the valence-band top, the study from r²SCAN's energies, in HSE06's gap of 6.3 eV, has (+3/+2) at 1.81 eV; (+2/+1) at 2.68 eV; (+1/0) at 3.63 eV; (0/−1) at 6.10 eV. That puts (+3/+2) 4.44 eV, (+2/+1) 3.57 eV, (+1/0) 2.62 eV and (0/−1) 0.16 eV below HSE06's conduction-band bottom. Not all of that study's levels are settled.", "At a charge of +3, it has 6 O at 1.88 Å, where Al had 6 O at 1.92 Å. At a charge of +2, with one unpaired electron and 80% of the atoms' spin on one Mo, it has 6 O at 1.94 Å, where Al had 6 O at 1.92 Å. At a charge of +1, with two unpaired electrons and 80% of the atoms' spin on one Mo, it has 6 O at 1.99 to 2.04 Å, where Al had 6 O at 1.92 Å. At a charge of 0, with three unpaired electrons and 81% of the atoms' spin on one Mo, it has 6 O at 2.09 Å, where Al had 6 O at 1.92 Å. At a charge of −1, with two unpaired electrons and 69% of the atoms' spin on one Mo, it has 6 O at 2.10 Å, where Al had 6 O at 1.92 Å.", "The defect's own relaxation in DD-RSH-CAM gained 0.14 eV at +3, 0.09 eV at +2, 0.05 eV at +1, 0.04 eV at 0, 0.07 eV at −1, 0.06 eV at −2 and 0.06 eV at −3.", "At a charge of 0 the defect can capture a hole from the valence-band top, which frees 4.45 eV. The atoms then move, by 1.4 amu^½ Å in mass-weighted distance, and give 1.19 eV to phonons, so the emission peaks at 3.26 eV. Of that relaxation, 0.43 eV is the correction for the cell's size, mostly for the ions' polarisation beyond it. The motion and its forces are only those within the cell. By the forces that set off that motion, the phonons' mean energy is 82 meV, and so the Huang–Rhys factor is 14. That makes the band 0.74 eV wide at half its height in the cold, and 0.77 eV at 300 K. The two states' parabolas cross 2.2 eV up, which is the classical barrier to capture without light. Any error in DD-RSH-CAM's gap passes into these energies. Stiff modes rule the phonons' mean energy, so the Huang–Rhys factor is a lower bound. This isn't the light of a transition within Mo's own d or f shells, which wasn't calculated. This hybrid's light, as it's calculated here, wasn't checked against measurement.", "Where Mo has a partly filled d or f shell, its levels are less sure, since its starting structures and spins come from semilocal functionals, and a hybrid too can misplace such a shell. That near the conduction-band bottom, and at so high a charge, (−1/−2) and (−2/−3) may not lie in the gap at all, given the error of the correction for the cell's size.", "In our tests on oxides of Zn, Cd or main-group metals, DD-RSH-CAM's gap was usually wider than the measured one, in nine of them by 0.7 eV on average. So this gap may be too wide, and levels may lie nearer one edge or both than is given."]}, "run_times": ["HSE06 single point, with a search for lower states, in our DFT code, 2 runs (80 atoms): 205 to 4,052 s each on 8 vCPUs (AMD EPYC, Intel Xeon).", "HSE06 relaxation, with a search for lower states, in our DFT code, 8 runs (80 atoms): 130 to 2,595 s each on 8 vCPUs (AMD EPYC, Intel Xeon).", "HSE06 band edges of the host in our DFT code (80 atoms): 66 s on 16 vCPUs (AMD EPYC).", "HSE06 relaxation of the host's own cell in our DFT code (80 atoms): 94 s on 8 vCPUs (AMD EPYC).", "HSE06 band edges of the host in our DFT code (80 atoms): 434 s on 8 vCPUs (Intel Xeon).", "DD-RSH-CAM single point, with a search for lower states, in our DFT code, 2 runs (80 atoms): 325 to 5,472 s each on 8 vCPUs (AMD EPYC, Intel Xeon).", "DD-RSH-CAM relaxation, with a search for lower states, in our DFT code, 9 runs (80 atoms): 237 to 6,146 s each on 8 vCPUs (AMD EPYC, Intel Xeon).", "DD-RSH-CAM band edges of the host in our DFT code (80 atoms): 80 s on 16 vCPUs (AMD EPYC).", "DD-RSH-CAM relaxation of the host's own cell in our DFT code (80 atoms): 570 s on 8 vCPUs (Intel Xeon).", "DD-RSH-CAM band edges of the host in our DFT code (80 atoms): 540 s on 8 vCPUs (Intel Xeon).", "HSE06 single point of a reference in our DFT code, 2 runs (1 atoms): 11 to 21 s each on 8 vCPUs (AMD EPYC).", "r²SCAN single point, with a search for lower states, in our DFT code, 6 runs (80 atoms): 51 to 312 s each on 8 vCPUs (Intel Xeon).", "r²SCAN single point of a reference in our DFT code, 2 runs (1 atoms): 3 to 4 s each on 8 vCPUs (AMD EPYC).", "G₀W₀ of the host in our DFT code (80 atoms): 156 s on 16 vCPUs (Intel Xeon).", "G₀W₀ of a doped supercell in our DFT code (80 atoms): 38 s on 16 vCPUs (AMD EPYC)."]}